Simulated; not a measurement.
{"formula": "Ti3Ir4Al", "space_group": "Pmma", "property": "electric field gradients and quadrupole couplings", "method": {"name": "r²SCAN", "program": "dft", "known_error": "These runs use's own PAW data, which differ from the ground state's."}, "notes": ["The gradients are for atoms at rest. Vzz is the tensor's principal value of largest size. A coupling is the size of eQVzz/h, for the isotope's tabulated quadrupole moment Q (Stone, IAEA, INDC(NDS)-0833, 2021). A site's number counts its element's sites in the structure's order.", "Spin–orbit coupling is left out, which can move the gradients at and beside Ir. In our tests it moved some heavy elements' by next to nothing, and Bi's in Bi₂Se₃ by over half."], "caution": "Some of these results are doubtful; see the notes after them.", "values": {"sites": {"Ti1": {"Vzz_1e21_V_per_m2": 1.6, "asymmetry": 0.57, "isotope": "49Ti", "quadrupole_coupling_size_MHz": 9.58, "highest_NQR_line_MHz": 1.98}, "Ti2": {"Vzz_1e21_V_per_m2": null}, "Ti3": {"Vzz_1e21_V_per_m2": -1.07, "asymmetry": 0.69, "isotope": "49Ti", "quadrupole_coupling_size_MHz": 6.39, "highest_NQR_line_MHz": 1.3}, "Ir1": {"Vzz_1e21_V_per_m2": 13.5, "asymmetry": 0.72, "Vzz_axis": "at 43° to its shortest bond (to Ti)", "isotope": "191Ir", "quadrupole_coupling_size_MHz": 266, "highest_NQR_line_MHz": 144}, "Ir2": {"Vzz_1e21_V_per_m2": 7.67, "asymmetry": 0.86, "Vzz_axis": "at 22° to its shortest bond (to Ti)", "isotope": "191Ir", "quadrupole_coupling_size_MHz": 151, "highest_NQR_line_MHz": 84.5}, "Al": {"Vzz_1e21_V_per_m2": -0.52, "asymmetry": 0.85, "isotope": "27Al", "quadrupole_coupling_size_MHz": 1.83, "highest_NQR_line_MHz": 0.495}}}, "structure": {"cell": {"a": 8.899, "b": 5.82, "c": 4.517}, "sites": [["Ti", "2a", 0, 0, 0], ["Ti", "2e", 0.25, 0, 0.4434], ["Ti", "2f", 0.25, 0.5, 0.4289], ["Ir", "4h", 0, 0.2488, 0.5], ["Ir", "4k", 0.25, 0.2526, 0.9273], ["Al", "2b", 0, 0.5, 0]], "relaxed_in": "r²SCAN", "starting_structure": "a calculated one from the Alexandria database"}, "ground_state": {"method": "r²SCAN", "program": "dft", "energy_above_hull_meV_per_atom": 69, "magnetic_order": "none"}, "notes_on_the_results": {"notes": ["In 10²¹ V/m², Vzz comes out as +0.13 (asymmetry 0.42) at Ti2. That isn't given as a value, since it changes much with the k-points.", "By Löwdin's projections in the DFT code, Ir1's d orbitals hold 8.04 electrons, and dxy + dx²−y² − (dxz + dyz)/2 − dz² is −0.08, with z along the axis of Vzz; Ir2's d orbitals hold 8.03 electrons, and dxy + dx²−y² − (dxz + dyz)/2 − dz² is 0.00, with z along the axis of Vzz. These counts move charge from anions to cations, so they compare only between sites with like neighbours, and to about 0.03 electron. A positive imbalance makes Vzz more positive, but uneven p orbitals, which aren't counted, often outweigh it.", "The gradient at Ir1 and Ir2 is less sure than the known error says.", "At Ti1, Ti3 and Al, a coarser mesh of k-points may change the gradient by up to a quarter, or by 0.04 × 10²¹ V/m² where it is small.", "Where the asymmetry is near 1, Vzz's sign and axis say little."]}, "run_times": {"this_property": ["r²SCAN single point with electric field gradients (16 atoms, 800 k-points): 6.6 min on 4 vCPUs (Intel Xeon).", "r²SCAN single point with electric field gradients on a coarser k-mesh as a check (16 atoms, 378 k-points): 99 s on 4 vCPUs (Intel Xeon).", "r²SCAN single point (16 atoms, 378 k-points): 25 s on 16 vCPUs (Intel Xeon).", "Together these used 40 vCPU-minutes."]}}